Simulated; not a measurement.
{"formula": "Li2CaTa2O7", "space_group": "Pnma", "property": "effective masses", "method": {"name": "r²SCAN without spin–orbit coupling or phonons, as the bare bands' conductivity masses, averaged over each edge's carriers at 300 K", "program": "The DFT code and BoltzTraP2 26.3.1", "known_error": "We have no test on bands as narrow as its holes', whose masses depend strongly on the functional, and whose real carriers often hop as small polarons, while in our tests the electrons' masses of 12 semiconductors were 8% off HSE06's."}, "notes": ["A carrier's mass is the harmonic mean over directions.", "The distance to the next band is the least at one k-point, among the states within 0.1 eV of the edge.", "Values are capped at 50 mₑ. A heavier mass is only rough, and the interpolation's noise can make it far too light.", "Coordinates of k are in the reciprocal axes of the conventional cell.", "The remaining notes are on the crystal's structure and ground state.", "In a wide-gap oxide of Ti, V, Nb, Ta, Mo or W, the gap in r²SCAN is typically 0 to 15% below the measured edge of absorption, by our tests."], "structure": {"cell": {"a": 5.516, "b": 18.186, "c": 5.446}, "sites": [["Li", "8d", 0.0101, 0.0122, 0.2478], ["Ca", "4c", 0.2044, 0.25, 0.9985], ["Ta", "8d", 0.2399, 0.1375, 0.5013], ["O", "4c", 0.2713, 0.25, 0.4204], ["O", "8d", 0.0309, 0.665, 0.2824], ["O", "8d", 0.0423, 0.1311, 0.2073], ["O", "8d", 0.2425, 0.0361, 0.5496]], "relaxed_in": "r²SCAN", "starting_structure": "a calculated one from the Materials Project"}, "values": {"electron_mass_mₑ": 0.7, "electron_masses_by_direction_mₑ": {"along a": 0.41, "along c": 0.54, "along b": "over 50"}, "electron_density_of_states_mass_mₑ": 1.9, "effective_density_of_conduction_states_at_300_K_per_cm3": 6.4e+19, "conduction_bottom_at": "Γ", "distance_to_the_next_conduction_band_eV": 0.0, "hole_mass_mₑ": 5.2, "hole_masses_by_direction_mₑ": {"along b": 3.7, "along a": 5.6, "along c": 8.0}, "hole_density_of_states_mass_mₑ": 8.1, "effective_density_of_valence_states_at_300_K_per_cm3": 5.8e+20, "valence_top_at": "near k = (0, 0, 0.1)", "distance_to_the_next_valence_band_eV": 0.0}, "ground_state": {"method": "r²SCAN", "program": "dft", "energy_above_hull_meV_per_atom": 0, "magnetic_order": "none"}, "notes_on_the_results": {"notes": ["Electrons, whose edge lies at Γ: 0.41 mₑ along a, 0.54 along c and 4600 along b, with a harmonic mean of 0.70. Their density-of-states mass, with all bands and valleys, is 1.86 mₑ. Two bands meet at the edge, to within 5 meV."]}, "run_times": {"this_property": ["r²SCAN single point with band energies, 6 runs (48 atoms, 18 k-points): from 24 s (bands at 32 k-points) to 2.1 min (bands at 320 k-points) on 16 vCPUs (AMD EPYC), summing to 7.8 min.", "r²SCAN single point with band energies (48 atoms, 18 k-points, bands at 2 k-points): 22 s on 4 vCPUs (AMD EPYC).", "BoltzTraP2, band interpolation and Boltzmann transport (48 atoms, 19 bands, 494 irreducible k-points): 13 s on 4 vCPUs (Intel Xeon).", "Together these used 2.1 vCPU-hours."]}}